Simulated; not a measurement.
{"formula": "Sc3AuAl3Sn2", "space_group": "P-62m", "property": "Bader charges", "method": {"name": "r²SCAN, with Bader's analysis of the density", "program": "our DFT code", "known_error": "In our tests on over 100 crystals, our DFT code's and VASP's mean charges of an element differed by 0.01 e in the median, and by about 0.3 e at most, in perchlorates, where our DFT code's match a calculation with all the electrons."}, "notes": ["A Bader charge is not an oxidation state: in a salt it's usually smaller, and in an alloy it also counts how the atoms share the space.", "Our own script averages the atoms' charges, and gives any maximum of the density on a bond between two like atoms of a non-metal or metalloid to those atoms.", "Electrons between the atoms, as in an electride, count as an atom's unless the density has a maximum there.", "The values leave out spin–orbit coupling."], "structure": {"cell": {"a": 7.08, "c": 4.15}, "sites": [["Sc", "3f", 0.3986, 0, 0], ["Au", "1a", 0, 0, 0], ["Al", "3g", 0.7675, 0, 0.5], ["Sn", "2d", "1/3", "2/3", 0.5]], "relaxed_in": "r²SCAN", "starting_structure": "a calculated one from the Alexandria database"}, "values": {"mean_charges_e": {"Sc": 1.47, "Au": -3.4, "Al": 1.12, "Sn": -2.19}, "mean_basin_volumes_Å3": {"Sc": 12.5, "Au": 34.6, "Al": 12.3, "Sn": 35.6}}, "ground_state": {"method": "r²SCAN", "program": "our DFT code", "energy_above_hull_meV_per_atom": 59, "magnetic_order": "none"}, "run_times": {"this_property": ["Our DFT code, r²SCAN single point with Bader charges (9 atoms, 588 k-points): 33 s on 4 vCPUs (AMD EPYC)."]}}